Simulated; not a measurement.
{"formula": "C9H13Cl2CoNS2", "space_group": "P-1", "property": "band gap", "method": {"name": "HSE06, without phonons or spin–orbit coupling", "program": "dft", "known_error": "In our tests on 44 magnetic insulators of 3d metals, HSE06 missed the measured gap, mostly an edge of absorption, by 0.7 eV on average, and was usually too wide."}, "notes": ["Excitations within a partly filled d shell can absorb light far below this gap.", "Coordinates of k are in the reciprocal axes of the conventional cell.", "The remaining notes are on the crystal's structure and ground state.", "r²SCAN+rVV10 can choose the wrong magnetic order, or give one to a crystal that really has none."], "structure": {"cell": {"a": 7.387, "b": 8.49, "c": 10.453, "alpha": 80.78, "beta": 83.24, "gamma": 69.13}, "sites": [["N", "2i", 0.04, 0.3161, 0.2376], ["H", "2i", 0.0781, 0.2619, 0.7683], ["H", "2i", 0.116, 0.5275, 0.525], ["H", "2i", 0.1729, 0.692, 0.0476], ["H", "2i", 0.1915, 0.0944, 0.0276], ["H", "2i", 0.2994, 0.3782, 0.6193], ["H", "2i", 0.3445, 0.3953, -0.0073], ["H", "2i", 0.4201, 0.0943, 0.0648], ["H", "2i", 0.4205, 0.5801, 0.8025], ["H", "2i", 0.4216, 0.0826, 0.3521], ["H", "2i", 0.403, 0.0799, 0.7302], ["H", "2i", 0.4134, 0.3549, 0.3096], ["H", "2i", 0.4234, 0.5614, 0.3086], ["H", "2i", 0.4626, 0.8685, 0.4151], ["Co", "2i", 0.0418, 0.8888, 0.6665], ["C", "2i", 0.0054, 0.3879, 0.7965], ["C", "2i", 0.0491, 0.5263, 0.7296], ["C", "2i", 0.137, 0.5856, 0.1017], ["C", "2i", 0.1776, 0.2895, 0.1396], ["C", "2i", 0.1923, 0.5061, 0.6131], ["C", "2i", 0.2307, 0.4222, 0.0702], ["C", "2i", 0.2707, 0.113, 0.1029], ["C", "2i", 0.4581, 0.9553, 0.326], ["C", "2i", 0.4916, 0.5699, 0.7053], ["S", "2i", 0.2714, 0.9454, 0.234], ["S", "2i", 0.3154, 0.6592, 0.5845], ["Cl", "2i", 0.0976, 0.1315, 0.5369], ["Cl", "2i", 0.185, 0.9097, 0.8503]], "relaxed_in": "r²SCAN+rVV10", "starting_structure": "a measured one from the Crystallography Open Database"}, "values": {"band_gap_eV": 3.51, "gap_type": "indirect", "valence_top_at": "zone-boundary point k = (0.5, 0.5, 0)", "conduction_bottom_at": "Γ", "least_direct_gap_eV": 3.55, "least_direct_gap_at": "zone-boundary point k = (0.5, 0.5, 0)"}, "ground_state": {"method": "r²SCAN+rVV10", "program": "dft", "energy_above_hull_meV_per_atom": 144, "band_gap_eV": 1.52, "magnetic_order": "antiferromagnetic"}, "run_times": {"this_property": ["HSE06 single point with band energies (56 atoms, 12 k-points, bands at 7 k-points, spin-polarised): 3.2 min on 32 vCPUs (Intel Xeon)."]}}